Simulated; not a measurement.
{"pair": "Ag–I", "atomic_numbers": [47, 53], "series": ["Short-range repulsion between Ag and another atom", "Short-range repulsion between I and another atom"], "about": "The energy of two neutral atoms as they're pushed together, over that of the separate atoms in the same method. It sets how an ion scatters and slows in plasma etching, sputtering and implantation. Each value is that of the lowest electronic state found with the nuclei at rest. A real collision can be too fast to stay in that state, and can eject electrons, and in a solid the neighbours change the last few eV.", "method": "All-electron calculations in PySCF, spin-unrestricted, with scalar relativity (spin-free X2C), Gaussian nuclei, density fitting and no spin–orbit coupling. The basis is Dyall's uncontracted all-electron triple-zeta one, to which we added even-tempered diffuse functions, and d and f functions in its gaps. It has no counterpoise correction. Of the functionals, r²SCAN is the main one, and only ωB97M-V has a term for dispersion.", "search": "At each distance r²SCAN searched the spins and the numbers of filled σ, π, δ and φ orbitals, in the like double-zeta basis, with real orbitals and the symmetry C2v. It moved one electron at a time, tried the neighbouring distances' configurations and orbitals, and tried opposite spins on the two atoms. The other methods ranked up to twelve of its configurations within 2 eV of its lowest, in that basis. Its own lowest few and each of theirs were then run in the triple-zeta basis, where each method gives its lowest. They all start from r²SCAN's orbitals, so they can miss a state that it puts higher or lacks, as where Hartree–Fock would part the two spins further, or slide into another of the same symmetry. No solution's stability was tested, so one may be a saddle point, and too high. For each free atom, up to eight within 2 eV were run in every method. A d-block atom was also run from every high-spin filling of its s and d orbitals, and of their hybrids. Under about 100 eV, Hartree–Fock then made a like search of its own for the pair, and gives the lower of its two results. MP2 and CCSD(T) weren't run on that search's states.", "correlated_methods": "CCSD(T) is unrestricted MP2 in the triple-zeta basis, plus the difference between CCSD(T) and MP2 in the double-zeta one, without its highest empty orbitals. For the pair it's the lowest over the configurations that are lowest in r²SCAN, ωB97M-V or MP2. A run with an amplitude over 0.6 has broken down, and isn't counted, for the pair or for an atom. CCSD(T) also needs the same Hartree–Fock determinant in both bases. So under 100 eV it isn't given where a jump in the difference between their MP2 correlation energies suggests otherwise, as at about 0.2% of points. MP2 and CCSD(T) correlate the outer 34 of the 100 electrons, and are given only at distances where a gap still lies between those and the rest. In MP2 tests of four heavy pairs that freeze shallow shells, that raised the repulsion by up to 4% at 20 to 110 eV, and by up to 16% at a few eV.", "formulas": "ZBL, Kr–C and Molière aren't calculations of this pair. They're the general screened Coulomb formulas that simulators of sputtering and implantation use, with the last two on Firsov's screening length, as in SDTrimSP's manual (Mutzke et al., report IPP 2019-02).", "numerical_checks": "A sample of 89 pairs was searched again, about twice as widely. Atoms with open d shells are the hardest to search, and there is one such atom in 39 of those pairs, and two in 14. Of the sample's 1845 distances, the second search was over 0.05 eV lower at 5 (at worst by 0.08 eV, for Mg–La at 2.2 Å, or 4% of its energy of 2.11 eV), and the first at 4 (at worst by 0.12 eV, for Br–Zr at 2 Å, or 7.1% of its energy of -1.67 eV). At 24 test geometries of 12 pairs, a much finer grid, exact integrals on the same density, and dropping fewer nearly dependent functions each moved r²SCAN's repulsion by at most 0.004 eV, and at most 0.7%.", "lab_check": "This sort of pair hasn't been checked against measurements, which we have only for pairs of noble gases. Pairs of noble gases missed our check against 26 curves of 14 pairs, which were fitted to the scattering of fast beams between 1954 and 1974, and mostly come from one review (Leonas, Sov. Phys. Usp. 15, 266 (1973)). At the middles of those curves, from 0.4 to 78 eV, r²SCAN's closest approach is off by a mean 5.4% (the mark was 5%, the signed mean is +3.7% and the worst 13%), CCSD(T)'s by 5.4% and the ZBL formula's by 9.7%. In its changes between pairs, of a mean 0.61 Å, r²SCAN is off by 21% (the mark was a third), with the right sign in 219 of the 222 over 0.1 Å.", "doubts": ["Some of these results are doubtful; see the notes after them."], "free_atoms_in_r²SCAN": {"Ag": {"spin": 1, "highest_filled_level_eV": -4.94}, "I": {"spin": 1, "highest_filled_level_eV": -7.0}}, "energies_eV": [{"distance_Å": 0.35, "r²SCAN": 9223.7, "LDA": 9197.3, "PBE0": 9217.7, "ωB97M-V": 9223.3, "Hartree–Fock": 9238.8, "ZBL": 9556.1, "Kr–C": 8827.9, "Molière": 9974.3}, {"distance_Å": 0.4, "r²SCAN": 6408.1, "LDA": 6386.8, "PBE0": 6404.3, "ωB97M-V": 6408.8, "Hartree–Fock": 6423.0, "ZBL": 6590.4, "Kr–C": 6046.7, "Molière": 7144.6}, {"distance_Å": 0.45, "r²SCAN": 4650.4, "LDA": 4632.2, "PBE0": 4648.0, "ωB97M-V": 4651.9, "Hartree–Fock": 4667.2, "ZBL": 4673.4, "Kr–C": 4252.7, "Molière": 5227.5}, {"distance_Å": 0.5, "r²SCAN": 3456.9, "LDA": 3440.3, "PBE0": 3455.1, "ωB97M-V": 3458.9, "Hartree–Fock": 3475.3, "ZBL": 3389.6, "Kr–C": 3057.3, "Molière": 3885.0}, {"distance_Å": 0.6, "r²SCAN": 1962.4, "LDA": 1948.6, "PBE0": 1961.0, "ωB97M-V": 1964.3, "Hartree–Fock": 1979.9, "ZBL": 1879.4, "Kr–C": 1664.9, "Molière": 2218.0}, {"distance_Å": 0.7, "r²SCAN": 1138.4, "LDA": 1128.5, "PBE0": 1138.2, "ωB97M-V": 1140.8, "Hartree–Fock": 1152.4, "ZBL": 1098.3, "Kr–C": 956.2, "Molière": 1305.8}, {"distance_Å": 0.8, "r²SCAN": 698.6, "LDA": 691.0, "PBE0": 698.5, "ωB97M-V": 700.6, "Hartree–Fock": 709.5, "ZBL": 667.6, "Kr–C": 570.6, "Molière": 785.5}, {"distance_Å": 0.9, "r²SCAN": 445.7, "LDA": 439.4, "PBE0": 445.8, "ωB97M-V": 447.7, "Hartree–Fock": 455.1, "MP2": 447.2, "CCSD(T)": 449.2, "ZBL": 418.5, "Kr–C": 350.2, "Molière": 480.1}, {"distance_Å": 1.0, "r²SCAN": 282.6, "LDA": 277.7, "PBE0": 282.7, "ωB97M-V": 284.1, "Hartree–Fock": 290.9, "MP2": 282.5, "CCSD(T)": 284.7, "ZBL": 269.3, "Kr–C": 219.4, "Molière": 297.2}, {"distance_Å": 1.1, "r²SCAN": 178.5, "LDA": 174.7, "PBE0": 178.6, "ωB97M-V": 179.6, "Hartree–Fock": 184.4, "MP2": 178.1, "CCSD(T)": 179.7, "ZBL": 177.2, "Kr–C": 139.6, "Molière": 185.8}, {"distance_Å": 1.2, "r²SCAN": 113.1, "LDA": 110.0, "PBE0": 113.2, "ωB97M-V": 113.9, "Hartree–Fock": 117.6, "MP2": 112.3, "CCSD(T)": 113.6, "ZBL": 119.0, "Kr–C": 89.87, "Molière": 117.1}, {"distance_Å": 1.3, "r²SCAN": 71.94, "LDA": 69.47, "PBE0": 72.12, "ωB97M-V": 72.68, "Hartree–Fock": 75.67, "MP2": 71.04, "CCSD(T)": 72.21, "ZBL": 81.41, "Kr–C": 58.4, "Molière": 74.35}, {"distance_Å": 1.4, "r²SCAN": 45.83, "LDA": 43.75, "PBE0": 46.03, "ωB97M-V": 46.47, "Hartree–Fock": 49.07, "MP2": 44.9, "CCSD(T)": 45.95, "ZBL": 56.63, "Kr–C": 38.23, "Molière": 47.48}, {"distance_Å": 1.5, "r²SCAN": 28.99, "LDA": 27.19, "PBE0": 29.2, "ωB97M-V": 29.54, "Hartree–Fock": 31.91, "MP2": 28.1, "CCSD(T)": 29.05, "ZBL": 39.99, "Kr–C": 25.18, "Molière": 30.48}, {"distance_Å": 1.6, "r²SCAN": 17.97, "LDA": 16.39, "PBE0": 18.18, "ωB97M-V": 18.44, "Hartree–Fock": 20.63, "MP2": 17.16, "CCSD(T)": 18.01, "ZBL": 28.64, "Kr–C": 16.67, "Molière": 19.65}, {"distance_Å": 1.8, "r²SCAN": 5.831, "LDA": 4.582, "PBE0": 6.014, "ωB97M-V": 6.139, "Hartree–Fock": 8.047, "MP2": 5.204, "CCSD(T)": 5.878, "ZBL": 15.22, "Kr–C": 7.395, "Molière": 8.261}, {"distance_Å": 2.0, "r²SCAN": 0.474, "LDA": -0.513, "PBE0": 0.621, "ωB97M-V": 0.646, "Hartree–Fock": 2.268, "MP2": 0.039, "CCSD(T)": 0.538, "ZBL": 8.409, "Kr–C": 3.324, "Molière": 3.517}, {"distance_Å": 2.2, "r²SCAN": -1.779, "LDA": -2.557, "PBE0": -1.666, "ωB97M-V": -1.712, "Hartree–Fock": -0.361, "MP2": -2.051, "CCSD(T)": -1.701, "ZBL": 4.788, "Kr–C": 1.51, "Molière": 1.512}, {"distance_Å": 2.4, "r²SCAN": -2.577, "LDA": -3.194, "PBE0": -2.491, "ωB97M-V": -2.579, "Hartree–Fock": -1.459, "MP2": -2.716, "CCSD(T)": -2.485, "ZBL": 2.788, "Kr–C": 0.691, "Molière": 0.656}], "closest_approach": {"about": "The turning point of a head-on collision with that energy in the centre-of-mass frame, by interpolating each method's energies.", "values": [{"energy_eV": 1, "distance_Å": {"r²SCAN": 1.97, "LDA": 1.92, "PBE0": 1.978, "ωB97M-V": 1.98, "Hartree–Fock": 2.076, "MP2": 1.946, "CCSD(T)": 1.973, "ZBL": 2.796, "Kr–C": 2.305, "Molière": 2.299}, "formulas'_errors_in_%_of_r²SCAN's_distance": {"ZBL": 41.9, "Kr–C": 17.0, "Molière": 16.7}, "of_the_methods_but_Hartree–Fock": {"spread_in_%_of_r²SCAN's_distance": 3.1, "against_ZBL": "all stop the atoms closer together"}}, {"energy_eV": 3, "distance_Å": {"r²SCAN": 1.885, "LDA": 1.846, "PBE0": 1.891, "ωB97M-V": 1.894, "Hartree–Fock": 1.964, "MP2": 1.866, "CCSD(T)": 1.887, "ZBL": 2.373, "Kr–C": 2.026, "Molière": 2.037}, "formulas'_errors_in_%_of_r²SCAN's_distance": {"ZBL": 25.9, "Kr–C": 7.5, "Molière": 8.1}, "of_the_methods_but_Hartree–Fock": {"spread_in_%_of_r²SCAN's_distance": 2.5, "against_ZBL": "all stop the atoms closer together"}}, {"energy_eV": 10, "distance_Å": {"r²SCAN": 1.711, "LDA": 1.687, "PBE0": 1.715, "ωB97M-V": 1.718, "Hartree–Fock": 1.757, "MP2": 1.699, "CCSD(T)": 1.712, "ZBL": 1.94, "Kr–C": 1.725, "Molière": 1.756}, "formulas'_errors_in_%_of_r²SCAN's_distance": {"ZBL": 13.4, "Kr–C": 0.8, "Molière": 2.6}, "of_the_methods_but_Hartree–Fock": {"spread_in_%_of_r²SCAN's_distance": 1.8, "against_ZBL": "all stop the atoms closer together"}}, {"energy_eV": 30, "distance_Å": {"r²SCAN": 1.493, "LDA": 1.48, "PBE0": 1.494, "ωB97M-V": 1.497, "Hartree–Fock": 1.514, "MP2": 1.486, "CCSD(T)": 1.493, "ZBL": 1.586, "Kr–C": 1.458, "Molière": 1.504}, "formulas'_errors_in_%_of_r²SCAN's_distance": {"ZBL": 6.2, "Kr–C": -2.3, "Molière": 0.7}, "of_the_methods_but_Hartree–Fock": {"spread_in_%_of_r²SCAN's_distance": 1.1, "against_ZBL": "all stop the atoms closer together"}}, {"energy_eV": 100, "distance_Å": {"r²SCAN": 1.227, "LDA": 1.221, "PBE0": 1.227, "ωB97M-V": 1.229, "Hartree–Fock": 1.237, "MP2": 1.225, "CCSD(T)": 1.228, "ZBL": 1.245, "Kr–C": 1.176, "Molière": 1.235}, "formulas'_errors_in_%_of_r²SCAN's_distance": {"ZBL": 1.5, "Kr–C": -4.2, "Molière": 0.6}, "of_the_methods_but_Hartree–Fock": {"spread_in_%_of_r²SCAN's_distance": 0.7, "against_ZBL": "all stop the atoms closer together"}}, {"energy_eV": 300, "distance_Å": {"r²SCAN": 0.987, "LDA": 0.983, "PBE0": 0.987, "ωB97M-V": 0.988, "Hartree–Fock": 0.993, "MP2": 0.987, "CCSD(T)": 0.989, "ZBL": 0.975, "Kr–C": 0.933, "Molière": 0.998}, "formulas'_errors_in_%_of_r²SCAN's_distance": {"ZBL": -1.2, "Kr–C": -5.5, "Molière": 1.1}, "of_the_methods_but_Hartree–Fock": {"spread_in_%_of_r²SCAN's_distance": 0.5, "against_ZBL": "all stop the atoms farther apart"}}, {"energy_eV": 1000, "distance_Å": {"r²SCAN": 0.726, "LDA": 0.724, "PBE0": 0.726, "ωB97M-V": 0.726, "Hartree–Fock": 0.728, "ZBL": 0.718, "Kr–C": 0.692, "Molière": 0.752}, "formulas'_errors_in_%_of_r²SCAN's_distance": {"ZBL": -1.0, "Kr–C": -4.7, "Molière": 3.6}, "of_the_methods_but_Hartree–Fock": {"spread_in_%_of_r²SCAN's_distance": 0.3, "against_ZBL": "all stop the atoms farther apart"}}, {"energy_eV": 3000, "distance_Å": {"r²SCAN": 0.524, "LDA": 0.523, "PBE0": 0.524, "ωB97M-V": 0.525, "Hartree–Fock": 0.525, "ZBL": 0.52, "Kr–C": 0.503, "Molière": 0.545}, "formulas'_errors_in_%_of_r²SCAN's_distance": {"ZBL": -0.9, "Kr–C": -4.1, "Molière": 4.0}, "of_the_methods_but_Hartree–Fock": {"spread_in_%_of_r²SCAN's_distance": 0.2, "against_ZBL": "all stop the atoms farther apart"}}]}, "momentum_transfer_cross_section": {"about": "The classical scattering integral of 1 − cos θ over the impact area, at that energy in the centre-of-mass frame, by our own quadrature. A calculated curve counts only where it's positive, so the pair's attraction is left out. The nuclear stopping is the energy that the moving atom loses to one at rest, integrated over the impact area, and so is that area times half its loss in a head-on collision. It's for the elements' mean masses, and leaves out electronic stopping.", "values": [{"energy_eV": 100, "area_Å²": {"r²SCAN": 5.38, "LDA": 5.32, "PBE0": 5.38, "ωB97M-V": 5.4, "Hartree–Fock": 5.46, "MP2": 5.35, "CCSD(T)": 5.38, "ZBL": 5.62, "Kr–C": 4.94, "Molière": 5.38}, "formulas'_errors_in_%_of_r²SCAN's_area": {"ZBL": 4.6, "Kr–C": -8.0, "Molière": 0.1}, "nuclear_stopping": {"Ag on I": {"energy_in_the_laboratory_eV": 185, "eV_Å²": {"r²SCAN": 494.0, "ZBL": 517.0}}, "I on Ag": {"energy_in_the_laboratory_eV": 218, "eV_Å²": {"r²SCAN": 581.0, "ZBL": 608.0}}}}, {"energy_eV": 300, "area_Å²": {"r²SCAN": 3.57, "LDA": 3.54, "PBE0": 3.57, "ωB97M-V": 3.57, "Hartree–Fock": 3.61, "MP2": 3.56, "CCSD(T)": 3.57, "ZBL": 3.51, "Kr–C": 3.2, "Molière": 3.61}, "formulas'_errors_in_%_of_r²SCAN's_area": {"ZBL": -1.4, "Kr–C": -10.3, "Molière": 1.2}, "nuclear_stopping": {"Ag on I": {"energy_in_the_laboratory_eV": 555, "eV_Å²": {"r²SCAN": 983.0, "ZBL": 969.0}}, "I on Ag": {"energy_in_the_laboratory_eV": 653, "eV_Å²": {"r²SCAN": 1160.0, "ZBL": 1140.0}}}}, {"energy_eV": 1000, "area_Å²": {"r²SCAN": 2.03, "LDA": 2.02, "PBE0": 2.03, "ωB97M-V": 2.04, "Hartree–Fock": 2.05, "ZBL": 1.97, "Kr–C": 1.82, "Molière": 2.14}, "formulas'_errors_in_%_of_r²SCAN's_area": {"ZBL": -3.2, "Kr–C": -10.4, "Molière": 5.0}, "nuclear_stopping": {"Ag on I": {"energy_in_the_laboratory_eV": 1850, "eV_Å²": {"r²SCAN": 1870.0, "ZBL": 1810.0}}, "I on Ag": {"energy_in_the_laboratory_eV": 2176, "eV_Å²": {"r²SCAN": 2200.0, "ZBL": 2130.0}}}}, {"energy_eV": 3000, "area_Å²": {"r²SCAN": 1.1, "LDA": 1.1, "PBE0": 1.1, "ωB97M-V": 1.1, "Hartree–Fock": 1.11, "ZBL": 1.07, "Kr–C": 1.0, "Molière": 1.19}, "formulas'_errors_in_%_of_r²SCAN's_area": {"ZBL": -2.6, "Kr–C": -9.1, "Molière": 7.8}, "nuclear_stopping": {"Ag on I": {"energy_in_the_laboratory_eV": 5550, "eV_Å²": {"r²SCAN": 3030.0, "ZBL": 2960.0}}, "I on Ag": {"energy_in_the_laboratory_eV": 6529, "eV_Å²": {"r²SCAN": 3570.0, "ZBL": 3480.0}}}}]}, "convergence_with_the_basis": [{"distance_Å": 0.5, "r²SCAN_eV": {"double_zeta": 3497.8, "triple_zeta": 3456.9, "quadruple_zeta": 3433.7}, "triple_over_quadruple_in_%": 0.7}, {"distance_Å": 1.0, "r²SCAN_eV": {"double_zeta": 287.2, "triple_zeta": 282.6, "quadruple_zeta": 281.6}, "triple_over_quadruple_in_%": 0.3}, {"distance_Å": 1.5, "r²SCAN_eV": {"double_zeta": 29.6, "triple_zeta": 28.99, "quadruple_zeta": 28.8}, "triple_over_quadruple_in_%": 0.7}, {"distance_Å": 1.8, "r²SCAN_eV": {"double_zeta": 6.009, "triple_zeta": 5.831, "quadruple_zeta": 5.756}, "triple_over_quadruple_in_%": 1.3}], "against_VASP": {"about": "How close VASP's PAW files can come. These are other runs than those above: r²SCAN without spin and with Fermi smearing of 0.3 eV, for the pair and its atoms, so that both codes treat spin and occupations alike. The values are free energies. VASP had its PBE-made files, a cubic box of 11 Å and the stated cutoff. Its error is against PySCF with all electrons, and includes those of its frozen cores, its overlapping spheres, its cutoff and its box, and that of PySCF's basis. The box's reached 3.5% in tests with Cs, at 3 eV. VASP's error is given as a percentage only where the all-electron repulsion is over 3 eV. A null is a run that didn't converge or finish, as VASP's may not where its spheres overlap far.", "values": [{"distance_Å": 1.1, "all_electrons_eV": 178.9, "VASP_eV": {"Ag and I at 400 eV": 75.76, "Ag_pv and I at 400 eV": 93.07, "Ag_sv_GW and I_sv_GW at 900 eV": 176.1}, "error_in_%": {"Ag and I at 400 eV": -57.7, "Ag_pv and I at 400 eV": -48.0, "Ag_sv_GW and I_sv_GW at 900 eV": -1.6}}, {"distance_Å": 1.2, "all_electrons_eV": 113.5, "VASP_eV": {"Ag and I at 400 eV": 57.38, "Ag_pv and I at 400 eV": 68.38, "Ag_sv_GW and I_sv_GW at 900 eV": 113.1}, "error_in_%": {"Ag and I at 400 eV": -49.4, "Ag_pv and I at 400 eV": -39.7, "Ag_sv_GW and I_sv_GW at 900 eV": -0.4}}, {"distance_Å": 1.3, "all_electrons_eV": 72.36, "VASP_eV": {"Ag and I at 400 eV": 43.97, "Ag_pv and I at 400 eV": 50.43, "Ag_sv_GW and I_sv_GW at 900 eV": 73.39}, "error_in_%": {"Ag and I at 400 eV": -39.2, "Ag_pv and I at 400 eV": -30.3, "Ag_sv_GW and I_sv_GW at 900 eV": 1.4}}, {"distance_Å": 1.4, "all_electrons_eV": 46.25, "VASP_eV": {"Ag and I at 400 eV": 33.07, "Ag_pv and I at 400 eV": 36.49, "Ag_sv_GW and I_sv_GW at 900 eV": 47.16}, "error_in_%": {"Ag and I at 400 eV": -28.5, "Ag_pv and I at 400 eV": -21.1, "Ag_sv_GW and I_sv_GW at 900 eV": 2.0}}, {"distance_Å": 1.5, "all_electrons_eV": 29.41, "VASP_eV": {"Ag and I at 400 eV": 23.77, "Ag_pv and I at 400 eV": 25.45, "Ag_sv_GW and I_sv_GW at 900 eV": 29.79}, "error_in_%": {"Ag and I at 400 eV": -19.2, "Ag_pv and I at 400 eV": -13.5, "Ag_sv_GW and I_sv_GW at 900 eV": 1.3}}, {"distance_Å": 1.6, "all_electrons_eV": 18.39, "VASP_eV": {"Ag and I at 400 eV": 16.08, "Ag_pv and I at 400 eV": 16.89, "Ag_sv_GW and I_sv_GW at 900 eV": 18.46}, "error_in_%": {"Ag and I at 400 eV": -12.6, "Ag_pv and I at 400 eV": -8.2, "Ag_sv_GW and I_sv_GW at 900 eV": 0.3}}, {"distance_Å": 1.8, "all_electrons_eV": 6.25, "VASP_eV": {"Ag and I at 400 eV": 5.816, "Ag_pv and I at 400 eV": 5.979, "Ag_sv_GW and I_sv_GW at 900 eV": 6.188}, "error_in_%": {"Ag and I at 400 eV": -6.9, "Ag_pv and I at 400 eV": -4.3, "Ag_sv_GW and I_sv_GW at 900 eV": -1.0}}, {"distance_Å": 2.0, "all_electrons_eV": 0.89, "VASP_eV": {"Ag and I at 400 eV": 0.752, "Ag_pv and I at 400 eV": 0.794, "Ag_sv_GW and I_sv_GW at 900 eV": 0.847}}, {"distance_Å": 2.2, "all_electrons_eV": -1.367, "VASP_eV": {"Ag and I at 400 eV": -1.418, "Ag_pv and I at 400 eV": -1.393, "Ag_sv_GW and I_sv_GW at 900 eV": -1.386}}, {"distance_Å": 2.4, "all_electrons_eV": -2.172, "VASP_eV": {"Ag and I at 400 eV": -2.18, "Ag_pv and I at 400 eV": -2.164, "Ag_sv_GW and I_sv_GW at 900 eV": -2.175}}]}, "notes_on_the_results": {"doubts": ["At 0.9 Å a coupled-cluster amplitude is over 0.25, so one determinant describes the pair poorly, and MP2 and CCSD(T) are less sure there."]}, "run_times": ["a free atom's levels in PySCF, in r²SCAN and then Hartree–Fock, to choose its frozen core, 2 runs (1 atoms): 4 to 10 s each on 16 vCPUs (AMD EPYC).", "all-electron runs of a free atom in PySCF: a search of its configurations in r²SCAN, and then LDA, PBE0, ωB97M-V, Hartree–Fock, MP2 and CCSD(T), 2 runs (1 atoms): 57 to 75 s each on 16 vCPUs (AMD EPYC).", "all-electron runs of the pair at each distance in PySCF: a search of its configurations in r²SCAN, and then LDA, PBE0, ωB97M-V, Hartree–Fock, MP2 and CCSD(T) (2 atoms): 3,752 s on 32 vCPUs (AMD EPYC).", "a search of the pair's configurations, in all-electron Hartree–Fock in PySCF (2 atoms): 847 s on 16 vCPUs (Intel Xeon).", "all-electron runs of a free atom in PySCF, from each high-spin filling of its s and d orbitals: r²SCAN, LDA, PBE0, ωB97M-V, Hartree–Fock, MP2 and CCSD(T) (1 atoms): 29 s on 16 vCPUs (AMD EPYC).", "all-electron r²SCAN single points without spin in PySCF, of the pair and its atoms (2 atoms): 152 s on 16 vCPUs (Intel Xeon)."]}